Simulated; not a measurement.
{"material": "amorphous Sn₆₇Ga₁₂W₁₁Zn₁₀ oxide", "family": "amorphous oxide semiconductors", "design": {"base": "Sn", "second": "Zn", "second_percent": 10, "third": "W", "third_percent": 11, "fourth": "Ga", "fourth_percent": 12}, "nominal_atomic_percent": {"Ga": 4.07, "O": 66.1, "Sn": 22.71, "W": 3.73, "Zn": 3.39}, "method": "One cell of this glass, which learned potentials quenched from the melt and DFT then relaxed. One cell's values scatter about the glass's. Springs kept the hot anions from pairing. So fast a quench leaves more disorder than a real glass has, and the composition may really crystallise or unmix. VASP then calculated the cells in r²SCAN+rVV10 at one k-point, without spin. A cell counts as relaxed if no force is over 0.15 eV/Å. A learned potential proposes how the ions follow a strain or a field, and directions in which it slides are pinned. That can leave one cell's modulus a fifth too high. The moduli are Voigt's averages, an upper bound. Neighbours are counted within 1.32 times the cation's usual distance to its three nearest anions, and their means are over the cations. The mean bond length averages each kind of bond's median. The formation energy is from the elements' crystals and molecules, whose runs had their own cutoff and k-meshes, with no correction. The electrons' responses are plain r²SCAN's. ε∞ is from our DFT code, by perturbation theory on a 3×3×3 mesh, with the cells as VASP had relaxed them. The ions' part of κ is VASP's, with Born charges from a finite field at one k-point. The spectrum is VASP's, of independent electrons on a 3×3×3 mesh, with the empty bands raised by HSE06's shift. Tauc's line is fitted where α is 30,000 to 200,000 per cm, and no gap is given where it ends well below the cells' lowest transitions. The index is at 633 nm, from our DFT code's ε∞, with that spectrum's dispersion.", "check_against_measurements": {"summary": "Against measurements on dense films and bulk glasses of oxides and oxynitrides, this method's mean error, and its root-mean-square error in a change, were: density 1% low and 5% (45 cases); Young's modulus 18% low and 21% (29 cases); index 1% high and 3% (34 cases); dielectric constant κ 3% low and 37% (76 cases); Tauc gap 13% low and 23% (31 cases, and 1 with no value). Over amorphous materials of all sorts, they were 1% high and 2% for 50 bond lengths, and 1% high and 13% for 53 coordination numbers. No formation energy or thermal conductivity was compared. Those cases had ε∞ from VASP's finite field at one k-point, so the index and κ with our DFT code's ε∞ haven't been compared with measurements.", "properties": {"density": {"bar": "met", "least_change_taken_as_resolved": "12%"}, "Young's modulus": {"bar": "missed, with an error in a change of 21% (23% among films), against a bar of 11% and 64% for predicting no change", "least_change_taken_as_resolved": "26%"}, "refractive index": {"bar": "missed, with an error in a change of 4.1% among films, against a bar of 3.5% and 19% for predicting no change", "least_change_taken_as_resolved": "7%"}, "dielectric constant κ": {"bar": "missed, with an error in a change of 37% (45% among films), against a bar of 15% and 90% for predicting no change", "least_change_taken_as_resolved": "57%"}, "mean bond length": {"bar": "missed, with an error in a change of 2.7% among films, against a bar of 2% and 22% for predicting no change", "least_change_taken_as_resolved": "4%"}, "mean coordination number": {"bar": "missed, with an error in a change of 13% (15% among films), against a bar of 10% and 69% for predicting no change", "least_change_taken_as_resolved": "17%"}}}, "atoms_in_the_cell": {"Ga": 4, "O": 67, "Sn": 23, "W": 4, "Zn": 3}, "density_g_per_cm3": 6.51, "youngs_modulus_gpa": 100.905, "mean_coordination": 5.5, "mean_bond_length_angstrom": 2.012, "formation_energy_ev_per_atom": -1.821, "static_dielectric_constant": 14.776, "refractive_index": 2.121, "tauc_gap_ev": 2.873, "bulk_modulus_gpa": 98.645, "shear_modulus_gpa": 37.948, "electronic_dielectric_constant": 4.286, "hse06_gap_between_levels_at_gamma_ev": 2.585, "failures": [], "structure_from_the_learned_potential": {"cubic_cell_side_angstrom": 10.866, "positions_angstrom": {"Ga": [[10.712, 6.115, 9.871], [6.015, 9.186, 8.698], [10.542, 2.895, 4.363], [2.9, 6.19, 0.016]], "O": [[0.44, 9.046, 8.144], [8.647, 7.972, 9.201], [8.553, 4.173, 1.389], [2.55, 0.586, 4.651], [9.493, 8.913, 6.229], [10.543, 6.542, 8.135], [0.334, 6.434, 3.377], [9.874, 6.138, 5.891], [9.092, 0.706, 10.776], [3.5, 2.157, 2.179], [1.131, 3.381, 3.432], [9.862, 1.223, 3.81], [7.17, 10.214, 9.727], [9.611, 0.084, 7.93], [2.008, 10.456, 9.675], [4.166, 5.474, 3.888], [1.391, 5.2, 10.048], [6.914, 5.125, 3.527], [8.082, 1.819, 6.126], [5.83, 7.872, 3.428], [9.294, 4.873, 9.851], [3.586, 2.734, 5.385], [4.118, 5.112, 9.897], [2.338, 7.847, 10.125], [2.256, 7.34, 6.964], [8.809, 7.316, 3.182], [2.264, 10.154, 6.91], [2.215, 4.499, 7.405], [6.163, 2.005, 3.84], [0.983, 0.15, 1.54], [9.937, 6.806, 0.564], [2.808, 2.929, 10.725], [5.632, 1.147, 7.206], [10.708, 3.422, 6.136], [6.219, 9.835, 1.471], [2.036, 5.403, 5.121], [7.465, 6.957, 5.582], [7.363, 5.835, 7.944], [4.177, 7.066, 1.372], [7.052, 8.858, 7.247], [1.458, 8.192, 1.585], [9.36, 9.581, 2.087], [4.319, 9.763, 8.783], [6.983, 7.103, 1.305], [7.886, 1.264, 2.125], [10.816, 2.686, 9.014], [2.788, 1.929, 8.165], [3.375, 9.949, 0.972], [0.871, 9.191, 5.038], [10.723, 9.311, 10.723], [0.295, 0.853, 6.26], [5.663, 3.547, 8.603], [5.513, 7.424, 9.192], [8.915, 3.786, 4.018], [8.243, 2.663, 8.441], [4.467, 8.741, 6.104], [7.423, 9.823, 4.307], [5.529, 4.041, 1.666], [7.158, 2.571, 10.851], [10.725, 2.532, 0.978], [4.994, 1.323, 10.596], [2.4, 5.162, 1.6], [4.729, 5.732, 7.129], [4.59, 10.312, 3.768], [6.033, 3.72, 6.037], [3.05, 8.111, 3.607], [6.519, 5.145, 10.331]], "Sn": [[10.502, 7.836, 2.206], [8.156, 5.834, 0.354], [5.499, 5.967, 2.432], [3.809, 4.611, 5.788], [8.693, 7.321, 7.275], [6.27, 8.602, 5.423], [9.937, 0.78, 1.857], [7.538, 8.77, 2.565], [6.807, 0.631, 0.377], [7.275, 3.264, 2.676], [1.854, 3.441, 9.043], [2.939, 9.522, 5.066], [8.631, 5.739, 4.41], [9.184, 2.922, 10.399], [1.847, 3.111, 1.646], [9.823, 2.048, 7.291], [5.121, 3.371, 10.645], [9.233, 9.854, 9.515], [4.177, 1.503, 3.86], [2.293, 6.225, 3.32], [2.611, 8.732, 8.324], [4.413, 8.959, 2.273], [0.901, 5.876, 6.689]], "W": [[1.612, 9.712, 0.414], [5.73, 5.74, 8.668], [0.121, 9.872, 6.584], [6.626, 2.557, 7.221]], "Zn": [[7.863, 0.857, 4.406], [3.718, 0.681, 9.266], [2.308, 1.46, 6.383]]}}, "structure_relaxed_by_dft": {"cubic_cell_side_angstrom": 10.854, "positions_angstrom": {"Ga": [[10.73, 6.144, 9.877], [5.989, 9.187, 8.682], [10.546, 2.902, 4.37], [2.899, 6.174, 0.015]], "O": [[0.385, 9.067, 8.139], [8.651, 7.944, 9.207], [8.528, 4.177, 1.383], [2.538, 0.591, 4.642], [9.458, 8.892, 6.223], [10.535, 6.514, 8.123], [0.352, 6.427, 3.389], [9.859, 6.14, 5.866], [9.103, 0.693, 10.761], [3.496, 2.153, 2.17], [1.138, 3.407, 3.425], [9.86, 1.223, 3.814], [7.171, 10.197, 9.709], [9.573, 0.102, 7.889], [1.991, 10.437, 9.657], [4.188, 5.473, 3.889], [1.398, 5.174, 10.053], [6.899, 5.118, 3.518], [8.084, 1.846, 6.114], [5.822, 7.863, 3.421], [9.314, 4.875, 9.852], [3.586, 2.741, 5.369], [4.129, 5.103, 9.891], [2.289, 7.817, 10.102], [2.193, 7.329, 6.933], [8.802, 7.319, 3.206], [2.199, 10.115, 6.872], [2.239, 4.487, 7.415], [6.153, 1.998, 3.832], [0.999, 0.168, 1.543], [9.958, 6.805, 0.607], [2.82, 2.91, 10.71], [5.64, 1.144, 7.224], [10.71, 3.47, 6.155], [6.223, 9.826, 1.469], [2.055, 5.374, 5.122], [7.43, 6.93, 5.588], [7.369, 5.811, 7.949], [4.183, 7.061, 1.342], [7.038, 8.852, 7.239], [1.463, 8.185, 1.583], [9.357, 9.586, 2.107], [4.279, 9.738, 8.746], [6.996, 7.107, 1.309], [7.885, 1.268, 2.118], [10.81, 2.673, 9.013], [2.773, 1.898, 8.159], [3.384, 9.916, 0.931], [0.825, 9.232, 4.96], [10.701, 9.295, 10.723], [0.28, 0.875, 6.222], [5.657, 3.538, 8.605], [5.534, 7.423, 9.219], [8.906, 3.78, 4.019], [8.236, 2.69, 8.427], [4.441, 8.735, 6.078], [7.405, 9.815, 4.315], [5.523, 4.025, 1.665], [7.156, 2.555, 10.815], [10.711, 2.544, 0.988], [4.994, 1.301, 10.606], [2.412, 5.144, 1.603], [4.718, 5.75, 7.151], [4.569, 10.306, 3.739], [6.024, 3.74, 6.028], [3.042, 8.087, 3.592], [6.528, 5.138, 10.338]], "Sn": [[10.504, 7.849, 2.256], [8.172, 5.852, 0.344], [5.498, 5.96, 2.409], [3.84, 4.614, 5.787], [8.682, 7.29, 7.275], [6.252, 8.58, 5.421], [9.939, 0.782, 1.861], [7.534, 8.766, 2.572], [6.819, 0.619, 0.372], [7.271, 3.259, 2.68], [1.861, 3.425, 9.038], [2.911, 9.504, 5.034], [8.599, 5.73, 4.412], [9.179, 2.929, 10.392], [1.842, 3.102, 1.638], [9.822, 2.065, 7.289], [5.12, 3.35, 10.642], [9.245, 9.837, 9.472], [4.169, 1.501, 3.853], [2.304, 6.192, 3.326], [2.555, 8.714, 8.303], [4.411, 8.945, 2.256], [0.878, 5.806, 6.67]], "W": [[1.6, 9.697, 0.412], [5.731, 5.736, 8.689], [0.094, 9.875, 6.538], [6.628, 2.567, 7.215]], "Zn": [[7.86, 0.856, 4.405], [3.711, 0.666, 9.278], [2.318, 1.468, 6.37]]}}, "run_times": ["r²SCAN response to a field in our DFT code, 4 runs (99 to 103 atoms): 30 to 37 s each on one H100."]}